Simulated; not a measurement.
{"formula": "Cu2HfTe3", "space_group": "C2/m", "property": "point defect", "of": {"defect": "Gd on Cu's site", "site": ["Cu", "4i", 0.2859, 0, 0.5752]}, "method": {"name": "r²SCAN supercell at one k-point, searched from several starting structures in PBEsol, corrected for its size, and set against HSE06's band edges, with the 4f electrons of Gd held in the core, as many as Gd³⁺ has, but put in the valence for a final correction to the energy", "program": "VASP 6.6.1, with our DFT code for the band edges and the permittivity, and pydefect 0.10.1 for the correction", "known_error": "This sort of defect wasn't checked systematically, but donors' levels deeper than 0.1 eV were 0.4 eV from measured ones on average, and anion vacancies' 0.6 eV; any level at which the 4f shell of Gd gains or loses an electron is missing, and so is any charge that needs one; formation energies were 0.5 eV off for Schottky and Frenkel pairs, nearly all in halides, and a like calculation of neutral oxygen vacancies was 0.8 eV off. The correction for Gd's 4f electrons hasn't been checked against measurement."}, "notes": ["The remaining notes are on the crystal's structure and ground state.", "The ground state's two gaps alone don't show whether spin–orbit coupling has inverted the bands.", "r²SCAN puts Cu's and Ag's filled d levels too high, so such a compound's gap is typically 0.6 to 1.1 eV too narrow, and can close."], "caution": "Some of these results are doubtful; see the notes after them.", "structure": {"cell": {"a": 20.421, "b": 4.079, "c": 7.314, "beta": 98.89}, "sites": [["Cu", "4i", 0.0487, 0, 0.1492], ["Cu", "4i", 0.2859, 0, 0.5752], ["Hf", "4i", 0.3535, 0, 0.9469], ["Te", "4i", 0.0807, 0, 0.8226], ["Te", "4i", 0.2496, 0, 0.2176], ["Te", "4i", 0.4152, 0, 0.6389]], "relaxed_in": "r²SCAN", "starting_structure": "a measured one from the Crystallography Open Database"}, "values": {"host_band_gap_eV": 0.55, "stable_charges": [2, 1, 0], "transition_levels": [{"charges": "+2/+1", "above_valence_band_eV": 0.32, "below_conduction_band_eV": 0.23, "kind": "shallow donor"}, {"charges": "+1/0", "above_valence_band_eV": 0.49, "below_conduction_band_eV": 0.06, "kind": "shallow donor"}], "formation_energy_with_fermi_level_at_valence_band_top_eV": {"+2": 1.49, "+1": 1.8, "0": 2.29}, "formation_energy_with_fermi_level_in_mid_gap_eV": 2.03, "growth_for_these_energies": {"favours_the_defect": "most", "chemical_potentials_from_elements_at_0_K_eV": {"Gd": -3.6, "Cu": 0.0}, "in_equilibrium_with": ["elemental Cu", "solid HfTe₂ from the Materials Project", "solid Gd₂Te₃ (structure by analogy)"]}}, "ground_state": {"method": "r²SCAN", "program": "our DFT code", "energy_above_hull_meV_per_atom": 0, "magnetic_order": "none"}, "notes_on_the_results": {"notes": ["Charges from +2 to −2 were calculated, in a supercell of 48 atoms whose images lie 11.0 Å apart. There, at one mean-value k-point, away from Γ, VASP relaxed 20 defect structures with PBEsol, and then, with r²SCAN, the best at each charge that the defect held. A relaxation stops, often at its first step in the second functional, once it is predicted to gain under 4 meV more in the first or 8 meV in the second, and that gain is counted. One that runs out of steps may have up to 50 meV left. The size correction (after Kumagai and Oba) uses a static permittivity of 11 to 22 by axis, from our DFT code's perturbation theory with r²SCAN. That functional gives this crystal a direct gap of only 0.42 eV, so the permittivity is a rough one, from a coarse k-mesh that avoids the points of high symmetry. Of two sites it is on the one that is lowest at a charge of +2, by 0.62 eV in PBEsol. Its other charges were started only there, and on another site its levels may differ.", "Aligned by the mean electrostatic potential, HSE06's valence-band top lies 0.30 eV below r²SCAN's, and its conduction-band bottom 0.03 eV above r²SCAN's, whose gap is 0.21 eV with the supercell's settings. These values leave out spin–orbit coupling, which narrows the ground state's gap by 0.10 eV. Unless it is said below, a deep level stays put while those edges move, so its depth changes by that edge's shift.", "The level (+2/+1) is shallow: no deeper state of its electron was found by a search that began in PBEsol, and a hydrogen-like model with a calculated band mass of 0.93 free-electron masses binds it by roughly 0.23 eV. The level (+1/0) is shallow: no deeper state of its electron was found by a search that began in PBEsol, and a hydrogen-like model with a calculated band mass of 0.93 free-electron masses binds it by roughly 0.057 eV.", "At a charge of +2, it has 6 Te at 2.86 to 3.32 Å and 3 Cu at 2.90 to 3.27 Å, where Cu had 4 Te at 2.61 to 2.71 Å, 2 Cu at 2.65 Å and 1 Hf at 2.85 Å (of which 1 Cu is now 4.73 Å away, 1 Hf is now 4.01 Å away and 1 Te is now 5.00 Å away), and lies 2.4 Å off the site.", "The 4f electrons of Gd are held in the core, so any band edge, level or trapping that they would bring is left out. But the competing phases have those electrons in the valence. So VASP repeated the finished supercell that way at a charge of +2, with the atoms held and seven more unpaired electrons, and likewise the ferromagnetic metal. That moved the formation energy by +0.15 eV at +2, which the energies here include. The change at +2 is taken to hold at charges of +1 and 0 too, where Gd's own state is much the same. Each charge's spin and structure were chosen with the 4f electrons still in the core.", "At a charge of +2 it has moved so far that it is really an interstitial beside a vacancy. Only the nearest neighbours are listed, so longer bonds may be left out."]}, "run_times": {"this_property": ["Our DFT code, r²SCAN single point (12 atoms, 36 k-points): 8 s on 4 vCPUs (AMD EPYC 9R45).", "Our DFT code, HSE06 single point with band energies, 3 runs (12 atoms, 64 k-points): from 3.5 min (bands at 3 k-points) to 6.2 min (bands at 10 k-points) on 16 vCPUs (AMD EPYC), summing to 15 min.", "Our DFT code, HSE06 single point (12 atoms, 64 k-points): 3.0 min on 16 vCPUs (AMD EPYC).", "Our DFT code, r²SCAN single point with band energies (12 atoms, 80 k-points, bands at 4 k-points): 13 s on 4 vCPUs (Intel Xeon 6975P-C).", "Our DFT code, r²SCAN DFPT permittivity and Born charges with their ground state (12 atoms, 36 k-points): 3.2 min on 16 vCPUs (AMD EPYC).", "Our DFT code, r²SCAN DFPT Γ-point phonons with their ground state (12 atoms, 36 k-points): 29 min on 16 vCPUs (Intel Xeon).", "pydefect, finite-size charge corrections, 17 runs: 2 to 3 s each on 4 vCPUs (AMD EPYC), summing to 38 s.", "Its runs, timed or not, include those on the perfect crystal, and any on an element, but not those behind its hull of competing phases."]}}